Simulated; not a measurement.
{"material": "amorphous Si₀.₈Ge₀.₂O₂ on 4H-SiC", "family": "amorphous insulators on GaN and silicon carbide", "design": {"channel": "4H-SiC", "host": "Si", "guest": "Ge", "share": 0.2, "nitrogen": 0}, "what": "one periodic stack of amorphous Si₀.₈Ge₀.₂O₂ and 4H-SiC(0001), with two interfaces", "formula": "C120Ge7H24O82Si148", "method": "Quenched from the melt with the learned potential PET-MAD, and partly relaxed in r²SCAN with the channel's inner planes held. The barriers use this stack's line-up, HSE06 edges for the channel, and dielectric-dependent PBE0 edges for the vibrating glass. The channel is two mirrored halves, whose backs are capped with hydrogen and face each other across a gap.", "check_against_measurements": {"summary": "Barriers for holes were compared with 18 photoemission values from three groups, mostly of simple oxides on GaN. A change of insulator within one group's values was 0.63 eV off, against 1.03 eV for predicting no change, but among the metal oxides alone it was hardly better than predicting no change. Barriers for electrons failed the same check (1.6 eV off, no better than no change), and oxynitrides, the interface's own dipole and the other properties are unchecked.", "properties": {"barrier for holes": {"bar": "missed, with an error in a change of 0.63 eV, where 0.5 was allowed and predicting no change gives 1.03", "least_change_taken_as_resolved": "0.65 eV"}}, "failed": {"barrier for electrons": "an error in a change of 1.63 eV, against a bar of 0.50 and 1.60 for predicting no change"}}, "known_limit": "Against 12 measured cases on GaN and SiC, ten of this method's conduction edges were within about 0.8 eV, as often high as low. MgO's was about 3 eV too low, and that of an oxide of Al and Ti 1.5 eV too high. So a change in the barrier for electrons between insulators was no better than predicting none.", "caveats": ["By our own rule, a cell is partly crystallised if its cations' strongest Bragg peak is over half a perfect crystal's. Glassy ones have 0.15 to 0.4 of it, and some lie between.", "The hybrid's gaps of these glasses can miss those of real films by about 2 eV either way. Silica's is 9.9 eV against a measured 8.9 (Afanas'ev and Stesmans, 2000), and MgO's barriers on GaN are 2.3 eV for holes and 0.1 for electrons, against a measured 1.2 and 2.8 (Supardan and colleagues, 2019)."], "against_photoemission": "This very pair wasn't compared. In the check's SiO₂ on 4H-SiC, the insulator's conduction edge over the channel's valence edge is 0.13 eV above one group's measured value, and the barrier for holes is 0.88 eV above one group's measured value. This design may miss by another amount.", "quench_ps": 13.8, "partly_crystallised": false, "strongest_bragg_peak_of_the_cations": 0.281, "barriers_ev": {"electrons": 2.21, "holes": 3.54}, "r2scan_gap_at_one_k_point_ev": 3.083, "largest_force_left_ev_angstrom": 0.132, "structure_from_learned_potential": {"lattice_angstrom": [[9.228, 5.328, 0.0], [-9.228, 5.328, 0.0], [0.0, 0.0, 45.694]], "sites_fractional": [["Si", 0.9892, 0.4939, 0.5981], ["Si", 0.162, 0.8275, 0.5977], ["Si", 0.9973, 0.9999, 0.5987], ["Si", 0.1609, 0.341, 0.6023], ["Si", 0.3312, 0.6634, 0.5958], ["Si", 0.3187, 0.1584, 0.5996], ["Si", 0.4944, 0.4937, 0.5998], ["Si", 0.657, 0.832, 0.6045], ["Si", 0.4843, 0.9876, 0.5986], ["Si", 0.6583, 0.3174, 0.6014], ["Si", 0.8323, 0.6615, 0.6012], ["Si", 0.8302, 0.1654, 0.599], ["C", 0.1599, 0.6613, 0.5848], ["C", 0.324, 0.9958, 0.5847], ["C", 0.1603, 0.1714, 0.5863], ["C", 0.3296, 0.4955, 0.5855], ["C", 0.4986, 0.8305, 0.5849], ["C", 0.494, 0.3247, 0.5876], ["C", 0.6644, 0.6666, 0.5893], ["C", 0.8264, 0.9947, 0.5877], ["C", 0.658, 0.1557, 0.5859], ["C", 0.8219, 0.4918, 0.5861], ["C", 0.9966, 0.8302, 0.5861], ["C", 0.9959, 0.3322, 0.5855], ["Si", 0.1652, 0.6659, 0.5438], ["Si", 0.3316, 0.9994, 0.544], ["Si", 0.1657, 0.1686, 0.5449], ["Si", 0.3323, 0.4982, 0.5444], ["Si", 0.5014, 0.8335, 0.5443], ["Si", 0.4994, 0.3317, 0.5454], ["Si", 0.6665, 0.6676, 0.546], ["Si", 0.831, 0.9983, 0.5454], ["Si", 0.665, 0.1648, 0.5447], ["Si", 0.8305, 0.4981, 0.5448], ["Si", 0.9996, 0.8327, 0.5446], ["Si", 0.9999, 0.3331, 0.5445], ["C", 0.1667, 0.5, 0.531], ["C", 0.3333, 0.8333, 0.531], ["C", 0.1667, 1.0, 0.531], ["C", 0.3333, 0.3333, 0.531], ["C", 0.5, 0.6667, 0.531], ["C", 0.5, 0.1667, 0.531], ["C", 0.6667, 0.5, 0.531], ["C", 0.8333, 0.8333, 0.531], ["C", 0.6667, 1.0, 0.531], ["C", 0.8333, 0.3333, 0.531], ["C", 0.0, 0.6667, 0.531], ["C", 0.0, 0.1667, 0.531], ["Si", 0.1667, 0.5, 0.4895], ["Si", 0.3333, 0.8333, 0.4895], ["Si", 0.1667, 1.0, 0.4895], ["Si", 0.3333, 0.3333, 0.4895], ["Si", 0.5, 0.6667, 0.4895], ["Si", 0.5, 0.1667, 0.4895], ["Si", 0.6667, 0.5, 0.4895], ["Si", 0.8333, 0.8333, 0.4895], ["Si", 0.6667, 1.0, 0.4895], ["Si", 0.8333, 0.3333, 0.4895], ["Si", 0.0, 0.6667, 0.4895], ["Si", 0.0, 0.1667, 0.4895], ["C", 0.1667, 0.6667, 0.4757], ["C", 0.3333, 0.0, 0.4757], ["C", 0.1667, 0.1667, 0.4757], ["C", 0.3333, 0.5, 0.4757], ["C", 0.5, 0.8333, 0.4757], ["C", 0.5, 0.3333, 0.4757], ["C", 0.6667, 0.6667, 0.4757], ["C", 0.8333, 0.0, 0.4757], ["C", 0.6667, 0.1667, 0.4757], ["C", 0.8333, 0.5, 0.4757], ["C", 0.0, 0.8333, 0.4757], ["C", 0.0, 0.3333, 0.4757], ["Si", 0.1667, 0.6667, 0.4344], ["Si", 0.3333, 0.0, 0.4344], ["Si", 0.1667, 0.1667, 0.4344], ["Si", 0.3333, 0.5, 0.4344], ["Si", 0.5, 0.8333, 0.4344], ["Si", 0.5, 0.3333, 0.4344], ["Si", 0.6667, 0.6667, 0.4344], ["Si", 0.8333, 0.0, 0.4344], ["Si", 0.6667, 0.1667, 0.4344], ["Si", 0.8333, 0.5, 0.4344], ["Si", 0.0, 0.8333, 0.4344], ["Si", 0.0, 0.3333, 0.4344], ["C", 1.0, 0.5, 0.4208], ["C", 0.1667, 0.8333, 0.4208], ["C", 0.0, 0.0, 0.4208], ["C", 0.1667, 0.3333, 0.4208], ["C", 0.3333, 0.6667, 0.4208], ["C", 0.3333, 0.1667, 0.4208], ["C", 0.5, 0.5, 0.4208], ["C", 0.6667, 0.8333, 0.4208], ["C", 0.5, 1.0, 0.4208], ["C", 0.6667, 0.3333, 0.4208], ["C", 0.8333, 0.6667, 0.4208], ["C", 0.8333, 0.1667, 0.4208], ["Si", 1.0, 0.5, 0.3793], ["Si", 0.1667, 0.8333, 0.3793], ["Si", 0.0, 0.0, 0.3793], ["Si", 0.1667, 0.3333, 0.3793], ["Si", 0.3333, 0.6667, 0.3793], ["Si", 0.3333, 0.1667, 0.3793], ["Si", 0.5, 0.5, 0.3793], ["Si", 0.6667, 0.8333, 0.3793], ["Si", 0.5, 1.0, 0.3793], ["Si", 0.6667, 0.3333, 0.3793], ["Si", 0.8333, 0.6667, 0.3793], ["Si", 0.8333, 0.1667, 0.3793], ["C", 0.1667, 0.6667, 0.3655], ["C", 0.3333, 0.0, 0.3655], ["C", 0.1667, 0.1667, 0.3655], ["C", 0.3333, 0.5, 0.3655], ["C", 0.5, 0.8333, 0.3655], ["C", 0.5, 0.3333, 0.3655], ["C", 0.6667, 0.6667, 0.3655], ["C", 0.8333, 0.0, 0.3655], ["C", 0.6667, 0.1667, 0.3655], ["C", 0.8333, 0.5, 0.3655], ["C", 0.0, 0.8333, 0.3655], ["C", 0.0, 0.3333, 0.3655], ["H", 0.1667, 0.6667, 0.3421], ["H", 0.3333, 0.0, 0.3421], ["H", 0.1667, 0.1667, 0.3421], ["H", 0.3333, 0.5, 0.3421], ["H", 0.5, 0.8333, 0.3421], ["H", 0.5, 0.3333, 0.3421], ["H", 0.6667, 0.6667, 0.3421], ["H", 0.8333, 0.0, 0.3421], ["H", 0.6667, 0.1667, 0.3421], ["H", 0.8333, 0.5, 0.3421], ["H", 0.0, 0.8333, 0.3421], ["H", 0.0, 0.3333, 0.3421], ["Si", 0.0028, 0.5034, 0.9996], ["Si", 0.1761, 0.8481, 0.9996], ["Si", 0.011, 0.007, 0.9982], ["Si", 0.1728, 0.3394, 0.0019], ["Si", 0.3359, 0.67, 0.0007], ["Si", 0.3422, 0.1754, 0.0023], ["Si", 0.5042, 0.5072, 0.0005], ["Si", 0.6708, 0.8482, 0.9934], ["Si", 0.5039, 0.0082, 0.003], ["Si", 0.6711, 0.3367, 0.0008], ["Si", 0.849, 0.6739, 0.9973], ["Si", 0.8381, 0.1747, 0.0014], ["C", 0.1697, 0.6742, 0.0124], ["C", 0.3383, 0.0071, 0.0157], ["C", 0.1716, 0.1719, 0.0144], ["C", 0.3385, 0.5063, 0.0156], ["C", 0.5048, 0.838, 0.0123], ["C", 0.5078, 0.3425, 0.0141], ["C", 0.6768, 0.6783, 0.0089], ["C", 0.839, 0.0046, 0.0109], ["C", 0.6716, 0.1727, 0.0161], ["C", 0.8371, 0.5046, 0.0133], ["C", 0.0063, 0.8399, 0.0133], ["C", 0.0053, 0.3395, 0.014], ["Si", 0.1669, 0.6681, 0.0546], ["Si", 0.3336, 0.0007, 0.056], ["Si", 0.1669, 0.167, 0.0553], ["Si", 0.3341, 0.5009, 0.0559], ["Si", 0.5018, 0.8337, 0.0545], ["Si", 0.5015, 0.335, 0.0554], ["Si", 0.6693, 0.6701, 0.0534], ["Si", 0.8337, 0.9995, 0.0538], ["Si", 0.6675, 0.1679, 0.0562], ["Si", 0.8339, 0.501, 0.0548], ["Si", 0.0008, 0.8342, 0.0546], ["Si", 0.0006, 0.3345, 0.0553], ["C", 0.1667, 0.5, 0.0688], ["C", 0.3333, 0.8333, 0.0688], ["C", 0.1667, 1.0, 0.0688], ["C", 0.3333, 0.3333, 0.0688], ["C", 0.5, 0.6667, 0.0688], ["C", 0.5, 0.1667, 0.0688], ["C", 0.6667, 0.5, 0.0688], ["C", 0.8333, 0.8333, 0.0688], ["C", 0.6667, 1.0, 0.0688], ["C", 0.8333, 0.3333, 0.0688], ["C", 0.0, 0.6667, 0.0688], ["C", 0.0, 0.1667, 0.0688], ["Si", 0.1667, 0.5, 0.1102], ["Si", 0.3333, 0.8333, 0.1102], ["Si", 0.1667, 1.0, 0.1102], ["Si", 0.3333, 0.3333, 0.1102], ["Si", 0.5, 0.6667, 0.1102], ["Si", 0.5, 0.1667, 0.1102], ["Si", 0.6667, 0.5, 0.1102], ["Si", 0.8333, 0.8333, 0.1102], ["Si", 0.6667, 1.0, 0.1102], ["Si", 0.8333, 0.3333, 0.1102], ["Si", 0.0, 0.6667, 0.1102], ["Si", 0.0, 0.1667, 0.1102], ["C", 0.1667, 0.6667, 0.124], ["C", 0.3333, 0.0, 0.124], ["C", 0.1667, 0.1667, 0.124], ["C", 0.3333, 0.5, 0.124], ["C", 0.5, 0.8333, 0.124], ["C", 0.5, 0.3333, 0.124], ["C", 0.6667, 0.6667, 0.124], ["C", 0.8333, 0.0, 0.124], ["C", 0.6667, 0.1667, 0.124], ["C", 0.8333, 0.5, 0.124], ["C", 0.0, 0.8333, 0.124], ["C", 0.0, 0.3333, 0.124], ["Si", 0.1667, 0.6667, 0.1653], ["Si", 0.3333, 0.0, 0.1653], ["Si", 0.1667, 0.1667, 0.1653], ["Si", 0.3333, 0.5, 0.1653], ["Si", 0.5, 0.8333, 0.1653], ["Si", 0.5, 0.3333, 0.1653], ["Si", 0.6667, 0.6667, 0.1653], ["Si", 0.8333, 0.0, 0.1653], ["Si", 0.6667, 0.1667, 0.1653], ["Si", 0.8333, 0.5, 0.1653], ["Si", 0.0, 0.8333, 0.1653], ["Si", 0.0, 0.3333, 0.1653], ["C", 1.0, 0.5, 0.179], ["C", 0.1667, 0.8333, 0.179], ["C", 0.0, 0.0, 0.179], ["C", 0.1667, 0.3333, 0.179], ["C", 0.3333, 0.6667, 0.179], ["C", 0.3333, 0.1667, 0.179], ["C", 0.5, 0.5, 0.179], ["C", 0.6667, 0.8333, 0.179], ["C", 0.5, 1.0, 0.179], ["C", 0.6667, 0.3333, 0.179], ["C", 0.8333, 0.6667, 0.179], ["C", 0.8333, 0.1667, 0.179], ["Si", 1.0, 0.5, 0.2204], ["Si", 0.1667, 0.8333, 0.2204], ["Si", 0.0, 0.0, 0.2204], ["Si", 0.1667, 0.3333, 0.2204], ["Si", 0.3333, 0.6667, 0.2204], ["Si", 0.3333, 0.1667, 0.2204], ["Si", 0.5, 0.5, 0.2204], ["Si", 0.6667, 0.8333, 0.2204], ["Si", 0.5, 1.0, 0.2204], ["Si", 0.6667, 0.3333, 0.2204], ["Si", 0.8333, 0.6667, 0.2204], ["Si", 0.8333, 0.1667, 0.2204], ["C", 0.1667, 0.6667, 0.2342], ["C", 0.3333, 0.0, 0.2342], ["C", 0.1667, 0.1667, 0.2342], ["C", 0.3333, 0.5, 0.2342], ["C", 0.5, 0.8333, 0.2342], ["C", 0.5, 0.3333, 0.2342], ["C", 0.6667, 0.6667, 0.2342], ["C", 0.8333, 0.0, 0.2342], ["C", 0.6667, 0.1667, 0.2342], ["C", 0.8333, 0.5, 0.2342], ["C", 0.0, 0.8333, 0.2342], ["C", 0.0, 0.3333, 0.2342], ["H", 0.1667, 0.6667, 0.2576], ["H", 0.3333, 0.0, 0.2576], ["H", 0.1667, 0.1667, 0.2576], ["H", 0.3333, 0.5, 0.2576], ["H", 0.5, 0.8333, 0.2576], ["H", 0.5, 0.3333, 0.2576], ["H", 0.6667, 0.6667, 0.2576], ["H", 0.8333, 0.0, 0.2576], ["H", 0.6667, 0.1667, 0.2576], ["H", 0.8333, 0.5, 0.2576], ["H", 0.0, 0.8333, 0.2576], ["H", 0.0, 0.3333, 0.2576], ["O", 0.1576, 0.374, 0.6382], ["O", 0.553, 0.2001, 0.6953], ["O", 0.0282, 0.1499, 0.8729], ["Si", 0.817, 0.1876, 0.8168], ["O", 0.7048, 0.3698, 0.8663], ["Si", 0.3714, 0.3305, 0.8103], ["O", 0.6088, 0.8039, 0.7035], ["O", 0.6559, 0.0996, 0.9219], ["Ge", 0.3587, 0.3396, 0.9081], ["O", 0.6082, 0.7443, 0.7643], ["O", 0.3533, 0.1784, 0.967], ["O", 0.7072, 0.5683, 0.7846], ["Si", 0.6347, 0.9336, 0.924], ["O", 0.8181, 0.1821, 0.9662], ["Si", 0.1814, 0.472, 0.6689], ["O", 0.9935, 0.4991, 0.9638], ["Ge", 0.6956, 0.4753, 0.8941], ["O", 0.6634, 0.7351, 0.8264], ["Si", 0.8601, 0.0191, 0.8696], ["O", 0.8153, 0.3306, 0.6832], ["Si", 0.0623, 0.3098, 0.7292], ["O", 0.2676, 0.87, 0.7731], ["O", 0.915, 0.5088, 0.7914], ["O", 0.4201, 0.8287, 0.6786], ["O", 0.1642, 0.8072, 0.6367], ["O", 0.3308, 0.6467, 0.9648], ["O", 0.6827, 0.2179, 0.8212], ["Si", 0.1037, 0.8144, 0.7594], ["O", 0.4604, 0.8207, 0.9172], ["O", 0.4814, 0.4809, 0.6347], ["O", 0.2172, 0.1709, 0.9195], ["O", 0.2817, 0.8352, 0.8735], ["O", 0.8917, 0.6746, 0.962], ["Si", 0.3309, 0.5019, 0.9531], ["Si", 0.7089, 0.3065, 0.7111], ["Si", 0.7728, 0.7214, 0.8495], ["O", 0.8808, 0.8857, 0.8592], ["O", 0.3577, 0.1847, 0.7291], ["O", 0.666, 0.8765, 0.9566], ["Ge", 0.2092, 0.0455, 0.9463], ["O", 0.6095, 0.5537, 0.6838], ["Si", 0.5913, 0.8812, 0.6735], ["O", 0.696, 0.6256, 0.8787], ["O", 0.3472, 0.5258, 0.6786], ["O", 0.795, 0.7234, 0.7222], ["Si", 0.5542, 0.8064, 0.7374], ["Si", 0.8674, 0.6256, 0.7985], ["O", 0.2674, 0.0155, 0.6827], ["Si", 0.5881, 0.2518, 0.844], ["O", 0.2003, 0.041, 0.8629], ["Si", 0.9558, 0.8138, 0.7072], ["O", 0.0286, 0.3915, 0.7555], ["O", 0.7396, 0.2443, 0.7403], ["Si", 0.2511, 0.7117, 0.7626], ["Ge", 0.9974, 0.6368, 0.6555], ["O", 0.919, 0.1473, 0.7317], ["O", 0.2165, 0.3243, 0.7368], ["Si", 0.3902, 0.1708, 0.6956], ["O", 0.6259, 0.9762, 0.7428], ["O", 0.0715, 0.895, 0.7335], ["Si", 0.7394, 0.2106, 0.6572], ["Si", 0.3621, 0.3219, 0.7447], ["O", 0.195, 0.8808, 0.9642], ["Si", 0.0331, 0.4565, 0.7879], ["O", 0.3044, 0.9902, 0.9139], ["Si", 0.6671, 0.1674, 0.9539], ["O", 0.3345, 0.6721, 0.6308], ["O", 0.7966, 0.112, 0.7851], ["O", 0.1665, 0.6248, 0.6692], ["O", 0.5348, 0.3734, 0.9139], ["O", 0.7279, 0.4574, 0.7215], ["O", 0.8626, 0.6641, 0.6364], ["O", 0.6376, 0.8371, 0.6412], ["O", 0.2868, 0.1303, 0.6344], ["O", 0.1885, 0.3591, 0.9663], ["Ge", 0.2922, 0.8102, 0.9119], ["O", 0.3791, 0.7245, 0.7421], ["O", 0.3742, 0.2973, 0.6791], ["O", 0.1001, 0.6697, 0.745], ["O", 0.4372, 0.949, 0.6328], ["O", 0.8001, 0.0809, 0.8438], ["O", 0.2089, 0.23, 0.8239], ["O", 0.1188, 0.6833, 0.9229], ["O", 0.6696, 0.3151, 0.9645], ["O", 0.9787, 0.6924, 0.6897], ["O", 0.2002, 0.5941, 0.7897], ["O", 0.8595, 0.6519, 0.8333], ["O", 0.0793, 0.3728, 0.6959], ["O", 0.9731, 0.488, 0.6339], ["Si", 0.4526, 0.465, 0.6691], ["Si", 0.9637, 0.5992, 0.941], ["O", 0.8426, 0.188, 0.6342], ["O", 0.0394, 0.0133, 0.9628], ["O", 0.3181, 0.3282, 0.8714], ["O", 0.8453, 0.5153, 0.9158], ["O", 0.9858, 0.7808, 0.7848], ["Si", 0.317, 0.7905, 0.6506], ["Ge", 0.1372, 0.0197, 0.6588], ["Ge", 0.593, 0.6368, 0.7941], ["O", 0.4226, 0.5019, 0.8063], ["O", 0.7505, 0.9532, 0.8981], ["O", 0.5189, 0.0313, 0.9678], ["O", 0.0025, 0.0004, 0.6341], ["O", 0.3339, 0.4852, 0.9185], ["O", 0.6743, 0.0562, 0.6745], ["Si", 0.659, 0.5594, 0.7174], ["O", 0.3626, 0.2743, 0.7777], ["O", 0.4755, 0.1113, 0.8635], ["O", 0.4942, 0.3105, 0.8273], ["O", 0.9787, 0.3335, 0.8138], ["Si", 0.1803, 0.1829, 0.8583], ["Si", 0.3163, 0.0024, 0.8757], ["Si", 0.7751, 0.12, 0.7503], ["O", 0.5051, 0.4805, 0.7363], ["O", 0.9925, 0.9458, 0.6849], ["O", 0.6559, 0.2781, 0.6368], ["O", 0.4772, 0.5044, 0.9652]]}, "structure_after_r2scan": {"lattice_angstrom": [[9.228, 5.328, 0.0], [-9.228, 5.328, 0.0], [0.0, 0.0, 45.694]], "sites_fractional": [["Si", 0.9896, 0.4909, 0.5979], ["Si", 0.1629, 0.8249, 0.5977], ["Si", 0.9976, 0.9964, 0.5992], ["Si", 0.1614, 0.3377, 0.6025], ["Si", 0.3319, 0.661, 0.5959], ["Si", 0.3198, 0.1567, 0.5998], ["Si", 0.495, 0.4906, 0.6004], ["Si", 0.6576, 0.829, 0.6042], ["Si", 0.4855, 0.9856, 0.5987], ["Si", 0.6595, 0.3153, 0.6014], ["Si", 0.8336, 0.6593, 0.6015], ["Si", 0.831, 0.1625, 0.5988], ["C", 0.1606, 0.659, 0.5848], ["C", 0.3251, 0.9942, 0.585], ["C", 0.1605, 0.1686, 0.5866], ["C", 0.3307, 0.4933, 0.5858], ["C", 0.499, 0.8284, 0.5848], ["C", 0.4949, 0.3229, 0.5877], ["C", 0.6646, 0.6635, 0.5897], ["C", 0.8274, 0.9923, 0.5877], ["C", 0.6589, 0.1537, 0.5859], ["C", 0.8224, 0.4898, 0.586], ["C", 0.9973, 0.8279, 0.5861], ["C", 0.9965, 0.3295, 0.5855], ["Si", 0.1652, 0.6654, 0.5439], ["Si", 0.3317, 0.9991, 0.5441], ["Si", 0.1656, 0.1682, 0.5451], ["Si", 0.3325, 0.4978, 0.5446], ["Si", 0.5015, 0.8332, 0.5443], ["Si", 0.4994, 0.3311, 0.5455], ["Si", 0.6666, 0.6668, 0.5461], ["Si", 0.8314, 0.9978, 0.5454], ["Si", 0.665, 0.1642, 0.5447], ["Si", 0.8303, 0.4976, 0.5449], ["Si", 0.9998, 0.8323, 0.5447], ["Si", 0.0001, 0.3326, 0.5445], ["C", 0.1667, 0.5, 0.531], ["C", 0.3333, 0.8333, 0.531], ["C", 0.1667, 1.0, 0.531], ["C", 0.3333, 0.3333, 0.531], ["C", 0.5, 0.6667, 0.531], ["C", 0.5, 0.1667, 0.531], ["C", 0.6667, 0.5, 0.531], ["C", 0.8333, 0.8333, 0.531], ["C", 0.6667, 1.0, 0.531], ["C", 0.8333, 0.3333, 0.531], ["C", 0.0, 0.6667, 0.531], ["C", 0.0, 0.1667, 0.531], ["Si", 0.1667, 0.5, 0.4895], ["Si", 0.3333, 0.8333, 0.4895], ["Si", 0.1667, 1.0, 0.4895], ["Si", 0.3333, 0.3333, 0.4895], ["Si", 0.5, 0.6667, 0.4895], ["Si", 0.5, 0.1667, 0.4895], ["Si", 0.6667, 0.5, 0.4895], ["Si", 0.8333, 0.8333, 0.4895], ["Si", 0.6667, 1.0, 0.4895], ["Si", 0.8333, 0.3333, 0.4895], ["Si", 0.0, 0.6667, 0.4895], ["Si", 0.0, 0.1667, 0.4895], ["C", 0.1667, 0.6667, 0.4757], ["C", 0.3333, 0.0, 0.4757], ["C", 0.1667, 0.1667, 0.4757], ["C", 0.3333, 0.5, 0.4757], ["C", 0.5, 0.8333, 0.4757], ["C", 0.5, 0.3333, 0.4757], ["C", 0.6667, 0.6667, 0.4757], ["C", 0.8333, 0.0, 0.4757], ["C", 0.6667, 0.1667, 0.4757], ["C", 0.8333, 0.5, 0.4757], ["C", 0.0, 0.8333, 0.4757], ["C", 0.0, 0.3333, 0.4757], ["Si", 0.1667, 0.6667, 0.4344], ["Si", 0.3333, 0.0, 0.4344], ["Si", 0.1667, 0.1667, 0.4344], ["Si", 0.3333, 0.5, 0.4344], ["Si", 0.5, 0.8333, 0.4344], ["Si", 0.5, 0.3333, 0.4344], ["Si", 0.6667, 0.6667, 0.4344], ["Si", 0.8333, 0.0, 0.4344], ["Si", 0.6667, 0.1667, 0.4344], ["Si", 0.8333, 0.5, 0.4344], ["Si", 0.0, 0.8333, 0.4344], ["Si", 0.0, 0.3333, 0.4344], ["C", 1.0, 0.5, 0.4208], ["C", 0.1667, 0.8333, 0.4208], ["C", 0.0, 0.0, 0.4208], ["C", 0.1667, 0.3333, 0.4208], ["C", 0.3333, 0.6667, 0.4208], ["C", 0.3333, 0.1667, 0.4208], ["C", 0.5, 0.5, 0.4208], ["C", 0.6667, 0.8333, 0.4208], ["C", 0.5, 1.0, 0.4208], ["C", 0.6667, 0.3333, 0.4208], ["C", 0.8333, 0.6667, 0.4208], ["C", 0.8333, 0.1667, 0.4208], ["Si", 1.0, 0.5, 0.3793], ["Si", 0.1667, 0.8333, 0.3793], ["Si", 0.0, 0.0, 0.3793], ["Si", 0.1667, 0.3333, 0.3793], ["Si", 0.3333, 0.6667, 0.3793], ["Si", 0.3333, 0.1667, 0.3793], ["Si", 0.5, 0.5, 0.3793], ["Si", 0.6667, 0.8333, 0.3793], ["Si", 0.5, 1.0, 0.3793], ["Si", 0.6667, 0.3333, 0.3793], ["Si", 0.8333, 0.6667, 0.3793], ["Si", 0.8333, 0.1667, 0.3793], ["C", 0.1667, 0.6667, 0.3655], ["C", 0.3333, 0.0, 0.3655], ["C", 0.1667, 0.1667, 0.3655], ["C", 0.3333, 0.5, 0.3655], ["C", 0.5, 0.8333, 0.3655], ["C", 0.5, 0.3333, 0.3655], ["C", 0.6667, 0.6667, 0.3655], ["C", 0.8333, 0.0, 0.3655], ["C", 0.6667, 0.1667, 0.3655], ["C", 0.8333, 0.5, 0.3655], ["C", 0.0, 0.8333, 0.3655], ["C", 0.0, 0.3333, 0.3655], ["H", 0.1667, 0.6667, 0.3421], ["H", 0.3333, 0.0, 0.3421], ["H", 0.1667, 0.1667, 0.3421], ["H", 0.3333, 0.5, 0.3421], ["H", 0.5, 0.8333, 0.3421], ["H", 0.5, 0.3333, 0.3421], ["H", 0.6667, 0.6667, 0.3421], ["H", 0.8333, 0.0, 0.3421], ["H", 0.6667, 0.1667, 0.3421], ["H", 0.8333, 0.5, 0.3421], ["H", 0.0, 0.8333, 0.3421], ["H", 0.0, 0.3333, 0.3421], ["Si", 0.0019, 0.5021, 0.9997], ["Si", 0.1747, 0.8459, 0.9997], ["Si", 0.0096, 0.0052, 0.9985], ["Si", 0.1717, 0.3376, 0.0018], ["Si", 0.3348, 0.6683, 0.0006], ["Si", 0.3409, 0.1737, 0.0021], ["Si", 0.5033, 0.5055, 0.0004], ["Si", 0.6698, 0.8455, 0.9937], ["Si", 0.5026, 0.0061, 0.0028], ["Si", 0.6701, 0.3346, 0.0006], ["Si", 0.8473, 0.672, 0.9975], ["Si", 0.8372, 0.1727, 0.0014], ["C", 0.1692, 0.6726, 0.0124], ["C", 0.3376, 0.0057, 0.0156], ["C", 0.1709, 0.1708, 0.0143], ["C", 0.3378, 0.505, 0.0155], ["C", 0.5036, 0.8363, 0.0123], ["C", 0.507, 0.341, 0.0139], ["C", 0.6758, 0.6765, 0.0088], ["C", 0.8381, 0.0032, 0.011], ["C", 0.6707, 0.1708, 0.016], ["C", 0.836, 0.5029, 0.0133], ["C", 0.005, 0.8381, 0.0134], ["C", 0.0045, 0.338, 0.0139], ["Si", 0.1668, 0.6679, 0.0546], ["Si", 0.3334, 0.0004, 0.0559], ["Si", 0.1668, 0.1668, 0.0553], ["Si", 0.3339, 0.5006, 0.0558], ["Si", 0.5013, 0.8332, 0.0545], ["Si", 0.5013, 0.3346, 0.0552], ["Si", 0.6689, 0.6695, 0.0534], ["Si", 0.8335, 0.9992, 0.0539], ["Si", 0.6673, 0.1676, 0.0561], ["Si", 0.8334, 0.5004, 0.0548], ["Si", 0.0006, 0.8338, 0.0546], ["Si", 0.0005, 0.3341, 0.0552], ["C", 0.1667, 0.5, 0.0688], ["C", 0.3333, 0.8333, 0.0688], ["C", 0.1667, 1.0, 0.0688], ["C", 0.3333, 0.3333, 0.0688], ["C", 0.5, 0.6667, 0.0688], ["C", 0.5, 0.1667, 0.0688], ["C", 0.6667, 0.5, 0.0688], ["C", 0.8333, 0.8333, 0.0688], ["C", 0.6667, 1.0, 0.0688], ["C", 0.8333, 0.3333, 0.0688], ["C", 0.0, 0.6667, 0.0688], ["C", 0.0, 0.1667, 0.0688], ["Si", 0.1667, 0.5, 0.1102], ["Si", 0.3333, 0.8333, 0.1102], ["Si", 0.1667, 1.0, 0.1102], ["Si", 0.3333, 0.3333, 0.1102], ["Si", 0.5, 0.6667, 0.1102], ["Si", 0.5, 0.1667, 0.1102], ["Si", 0.6667, 0.5, 0.1102], ["Si", 0.8333, 0.8333, 0.1102], ["Si", 0.6667, 1.0, 0.1102], ["Si", 0.8333, 0.3333, 0.1102], ["Si", 0.0, 0.6667, 0.1102], ["Si", 0.0, 0.1667, 0.1102], ["C", 0.1667, 0.6667, 0.124], ["C", 0.3333, 0.0, 0.124], ["C", 0.1667, 0.1667, 0.124], ["C", 0.3333, 0.5, 0.124], ["C", 0.5, 0.8333, 0.124], ["C", 0.5, 0.3333, 0.124], ["C", 0.6667, 0.6667, 0.124], ["C", 0.8333, 0.0, 0.124], ["C", 0.6667, 0.1667, 0.124], ["C", 0.8333, 0.5, 0.124], ["C", 0.0, 0.8333, 0.124], ["C", 0.0, 0.3333, 0.124], ["Si", 0.1667, 0.6667, 0.1653], ["Si", 0.3333, 0.0, 0.1653], ["Si", 0.1667, 0.1667, 0.1653], ["Si", 0.3333, 0.5, 0.1653], ["Si", 0.5, 0.8333, 0.1653], ["Si", 0.5, 0.3333, 0.1653], ["Si", 0.6667, 0.6667, 0.1653], ["Si", 0.8333, 0.0, 0.1653], ["Si", 0.6667, 0.1667, 0.1653], ["Si", 0.8333, 0.5, 0.1653], ["Si", 0.0, 0.8333, 0.1653], ["Si", 0.0, 0.3333, 0.1653], ["C", 1.0, 0.5, 0.179], ["C", 0.1667, 0.8333, 0.179], ["C", 0.0, 0.0, 0.179], ["C", 0.1667, 0.3333, 0.179], ["C", 0.3333, 0.6667, 0.179], ["C", 0.3333, 0.1667, 0.179], ["C", 0.5, 0.5, 0.179], ["C", 0.6667, 0.8333, 0.179], ["C", 0.5, 1.0, 0.179], ["C", 0.6667, 0.3333, 0.179], ["C", 0.8333, 0.6667, 0.179], ["C", 0.8333, 0.1667, 0.179], ["Si", 1.0, 0.5, 0.2204], ["Si", 0.1667, 0.8333, 0.2204], ["Si", 0.0, 0.0, 0.2204], ["Si", 0.1667, 0.3333, 0.2204], ["Si", 0.3333, 0.6667, 0.2204], ["Si", 0.3333, 0.1667, 0.2204], ["Si", 0.5, 0.5, 0.2204], ["Si", 0.6667, 0.8333, 0.2204], ["Si", 0.5, 1.0, 0.2204], ["Si", 0.6667, 0.3333, 0.2204], ["Si", 0.8333, 0.6667, 0.2204], ["Si", 0.8333, 0.1667, 0.2204], ["C", 0.1667, 0.6667, 0.2342], ["C", 0.3333, 0.0, 0.2342], ["C", 0.1667, 0.1667, 0.2342], ["C", 0.3333, 0.5, 0.2342], ["C", 0.5, 0.8333, 0.2342], ["C", 0.5, 0.3333, 0.2342], ["C", 0.6667, 0.6667, 0.2342], ["C", 0.8333, 0.0, 0.2342], ["C", 0.6667, 0.1667, 0.2342], ["C", 0.8333, 0.5, 0.2342], ["C", 0.0, 0.8333, 0.2342], ["C", 0.0, 0.3333, 0.2342], ["H", 0.1667, 0.6667, 0.2576], ["H", 0.3333, 0.0, 0.2576], ["H", 0.1667, 0.1667, 0.2576], ["H", 0.3333, 0.5, 0.2576], ["H", 0.5, 0.8333, 0.2576], ["H", 0.5, 0.3333, 0.2576], ["H", 0.6667, 0.6667, 0.2576], ["H", 0.8333, 0.0, 0.2576], ["H", 0.6667, 0.1667, 0.2576], ["H", 0.8333, 0.5, 0.2576], ["H", 0.0, 0.8333, 0.2576], ["H", 0.0, 0.3333, 0.2576], ["O", 0.1581, 0.3677, 0.6387], ["O", 0.5594, 0.2006, 0.6947], ["O", 0.023, 0.1345, 0.8708], ["Si", 0.8149, 0.1712, 0.817], ["O", 0.7036, 0.351, 0.8684], ["Si", 0.378, 0.3177, 0.81], ["O", 0.6108, 0.7936, 0.7027], ["O", 0.6563, 0.0944, 0.9219], ["Ge", 0.3503, 0.3304, 0.908], ["O", 0.6195, 0.7294, 0.7625], ["O", 0.3501, 0.1755, 0.9667], ["O", 0.7132, 0.5515, 0.7842], ["Si", 0.633, 0.9276, 0.9242], ["O", 0.8162, 0.1779, 0.9662], ["Si", 0.184, 0.4632, 0.6698], ["O", 0.9926, 0.4979, 0.9639], ["Ge", 0.6884, 0.4596, 0.8946], ["O", 0.6645, 0.7181, 0.8251], ["Si", 0.8549, 0.0021, 0.8693], ["O", 0.8218, 0.3222, 0.6828], ["Si", 0.0676, 0.2929, 0.7303], ["O", 0.272, 0.8496, 0.7733], ["O", 0.9187, 0.49, 0.7926], ["O", 0.4206, 0.8215, 0.679], ["O", 0.1657, 0.8007, 0.6372], ["O", 0.3286, 0.6433, 0.9646], ["O", 0.6862, 0.209, 0.822], ["Si", 0.1092, 0.7953, 0.7593], ["O", 0.4587, 0.8165, 0.9169], ["O", 0.4819, 0.4712, 0.6353], ["O", 0.2092, 0.1614, 0.9191], ["O", 0.2755, 0.8235, 0.8739], ["O", 0.8883, 0.6715, 0.9622], ["Si", 0.3301, 0.4992, 0.953], ["Si", 0.7165, 0.2988, 0.7107], ["Si", 0.7689, 0.7031, 0.8491], ["O", 0.8729, 0.8655, 0.8604], ["O", 0.3582, 0.164, 0.7292], ["O", 0.6645, 0.8715, 0.9567], ["Ge", 0.2054, 0.0409, 0.9465], ["O", 0.6112, 0.5374, 0.6845], ["Si", 0.5922, 0.8737, 0.6732], ["O", 0.6849, 0.6039, 0.8775], ["O", 0.3518, 0.5198, 0.6788], ["O", 0.7982, 0.7127, 0.7222], ["Si", 0.5587, 0.7916, 0.7369], ["Si", 0.8717, 0.608, 0.7989], ["O", 0.2749, 0.0051, 0.6815], ["Si", 0.5893, 0.2391, 0.8449], ["O", 0.2002, 0.0325, 0.8623], ["Si", 0.9601, 0.8036, 0.7075], ["O", 0.0308, 0.3714, 0.7568], ["O", 0.7432, 0.229, 0.7391], ["Si", 0.2553, 0.6915, 0.7633], ["Ge", 0.0002, 0.6299, 0.6553], ["O", 0.9224, 0.1305, 0.7322], ["O", 0.2197, 0.3042, 0.739], ["Si", 0.3926, 0.1598, 0.6953], ["O", 0.6277, 0.9606, 0.743], ["O", 0.0771, 0.878, 0.7339], ["Si", 0.739, 0.203, 0.6569], ["Si", 0.3673, 0.302, 0.7455], ["O", 0.1927, 0.8778, 0.964], ["Si", 0.0361, 0.4369, 0.7891], ["O", 0.305, 0.9854, 0.9138], ["Si", 0.6658, 0.1632, 0.9537], ["O", 0.3359, 0.6689, 0.6309], ["O", 0.7933, 0.0998, 0.785], ["O", 0.1661, 0.6132, 0.6695], ["O", 0.5249, 0.358, 0.9135], ["O", 0.7417, 0.4508, 0.722], ["O", 0.8677, 0.6613, 0.6365], ["O", 0.6378, 0.8316, 0.6409], ["O", 0.2872, 0.1287, 0.6346], ["O", 0.1882, 0.3568, 0.9662], ["Ge", 0.2886, 0.804, 0.9124], ["O", 0.3847, 0.7044, 0.7432], ["O", 0.3703, 0.2867, 0.6806], ["O", 0.1061, 0.6508, 0.7449], ["O", 0.4384, 0.9451, 0.633], ["O", 0.7914, 0.0559, 0.8427], ["O", 0.2141, 0.2207, 0.823], ["O", 0.111, 0.6815, 0.9222], ["O", 0.6685, 0.3109, 0.9644], ["O", 0.9805, 0.6823, 0.6898], ["O", 0.203, 0.5746, 0.7904], ["O", 0.8599, 0.6368, 0.8335], ["O", 0.0882, 0.3602, 0.6972], ["O", 0.9728, 0.4822, 0.6335], ["Si", 0.4536, 0.454, 0.6697], ["Si", 0.9592, 0.5954, 0.9413], ["O", 0.8416, 0.1803, 0.634], ["O", 0.0369, 0.01, 0.963], ["O", 0.3098, 0.3197, 0.8713], ["O", 0.8388, 0.5084, 0.9165], ["O", 0.9919, 0.7605, 0.7848], ["Si", 0.3198, 0.7873, 0.6507], ["Ge", 0.1403, 0.012, 0.6588], ["Ge", 0.5987, 0.6207, 0.7926], ["O", 0.4254, 0.4867, 0.8034], ["O", 0.7481, 0.9442, 0.8983], ["O", 0.5175, 0.0277, 0.9675], ["O", 0.0029, 0.9912, 0.6346], ["O", 0.3318, 0.4795, 0.9183], ["O", 0.6729, 0.0488, 0.6746], ["Si", 0.665, 0.5459, 0.7179], ["O", 0.3765, 0.2547, 0.7782], ["O", 0.4728, 0.0952, 0.8627], ["O", 0.5013, 0.3083, 0.8293], ["O", 0.9798, 0.3132, 0.8149], ["Si", 0.1785, 0.1729, 0.8573], ["Si", 0.3135, 0.9915, 0.8756], ["Si", 0.7771, 0.1053, 0.75], ["O", 0.5105, 0.4607, 0.7368], ["O", 0.0009, 0.9401, 0.6861], ["O", 0.6571, 0.2736, 0.6368], ["O", 0.4767, 0.5032, 0.965]]}, "definitions": "The barrier for holes is the channel's valence edge less the insulator's, and that for electrons is the insulator's conduction edge less the channel's. By our own rule, the glass's valence edge passes over one filled level for every 20 anions, which in oxides usually puts it 0.2 to 0.7 eV under the highest, and with nitrogen can put it further. Its conduction edge passes over up to as many empty levels that are spread over fewer than ten atoms.", "run_times": ["r²SCAN and HSE06 on the channel's crystal (8 atoms): 8 s on 16 vCPUs (Intel Xeon).", "melt, quench and vibrations of the glass with PET-MAD, 6 runs (120 atoms): 2,476 to 2,564 s each on 4 vCPUs (AMD EPYC).", "r²SCAN relaxation of the glass in the DFT code, 5 runs (120 atoms): 98 to 581 s each on 16 vCPUs (AMD EPYC, Intel Xeon).", "levels of the glass in the DFT code, once with HSE06 and twice with dielectric-dependent PBE0, 5 runs (120 atoms): 268 to 457 s each on 16 vCPUs (AMD EPYC, Intel Xeon).", "r²SCAN relaxation of the glass in the DFT code, with no result: 325 s on 16 vCPUs (AMD EPYC).", "melt and quench of the insulator on the channel with PET-MAD, 10 runs (285 atoms): 797 to 1,622 s each on 16 vCPUs (AMD EPYC, Intel Xeon).", "r²SCAN relaxation of the stack in the DFT code, 10 runs (381 atoms): 174 to 792 s each on 16 vCPUs (AMD EPYC, Intel Xeon)."]}